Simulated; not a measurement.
{"series": "Crystals of Y with 3 ligands bound by 5 C", "what_changes": "the ligands, or the crystal's form", "about": "These values are gathered from the members' own records, and the series may have further members that aren't given here. A pair of members is compared in the methods that have both. The methods disagree on it if two put it in opposite orders, each by more than any stated margin, and it's otherwise too close to tell if one is within that margin. Signs are counted likewise. A percentage is null where the mean size is within the margin. Agreement between methods doesn't show that they're right.", "quantities": [{"quantity": "the static energy of sublimation, in kJ/mol", "methods_and_checks": ["Plane-wave PAW DFT in VASP 6.6.1, at 520 eV, without spin–orbit coupling. rev-vdW-DF2 relaxed the crystal, with its cell and in its starting symmetry unless a mode at Γ proved clearly unstable, and the free molecule. r²SCAN-D4, r²SCAN+rVV10 and, in all but the dearest crystals, PBE0-D4 are single points on those structures. The compound is taken to stay this crystal and to evaporate whole: melting, other crystal forms, the loss of a ligand and decomposition weren't calculated, so a value doesn't show that it can be sublimed. In a check against measurements, rev-vdW-DF2 met our marks for enthalpies and temperatures, but missed our mark for changes between like compounds. They're mostly halides, carbonyls, cyclopentadienyls and β-diketonates, with no amide or alkoxide. Some vibrations, single points and gases' shapes were redone after its first scores. On 69 measured crystals the enthalpy's mean error was 13% in rev-vdW-DF2, 13% in r²SCAN-D4, 19% in r²SCAN+rVV10 and 11% in PBE0-D4, with biases of +8%, +3%, +17% and +3%. Part of that is the measurements', as two of one compound differ by 13% on average, in the 39 that have several. In rev-vdW-DF2 the change between 92 like pairs was off by 14 kJ/mol (81% of its mean size), with the right sign in 40 of the 53 changes of 10 kJ/mol or more. On 29, the kelvins at which a measured pressure is reached were off by 8%, 12%, 8% and 12%, in that order of methods, and the pressures by a mean 1.0, 1.6, 1.0 and 1.7 powers of ten. For the 16 metal-organics, hypothetical packings included, log10 of the calculated pressure over the measured one averaged +1.2, +1.9, +0.1 and +2.4, and 9 M(acac)3's entropies of sublimation were 12 to 20% too high, which r²SCAN+rVV10's high enthalpies offset. Hypothetical packings were off by 24% in 25 enthalpies and 15% in 6 temperatures, in rev-vdW-DF2. The worst temperature, ZrBr4's, was off by -44%."], "members": [{"member": "Y(C5H5)3 (C5H5 is c1cc[cH-]c1) in P2_1/c, hypothetical, packed as its analogue in COD 4075336", "rev-vdW-DF2": 131.1, "r²SCAN-D4": 116.1, "r²SCAN+rVV10": 136.6, "PBE0-D4": 110.3}, {"member": "Y(C5HMe4)3 (C5HMe4 is Cc1c(C)c(C)[cH-]c1C) in R-3, COD 1554157", "rev-vdW-DF2": 153.0, "r²SCAN-D4": 133.2, "r²SCAN+rVV10": 159.4, "PBE0-D4": 122.9}, {"member": "Y(C5H4SiMe3)3 (C5H4SiMe3 is C[Si](C)(C)c1cc[cH-]c1) in Pbca, COD 4106941", "rev-vdW-DF2": 156.6, "r²SCAN-D4": 132.7, "r²SCAN+rVV10": 154.6, "PBE0-D4": 133.0}, {"member": "Y(C11H21Si2)3 (C11H21Si2 is C[Si](C)(C)c1cc[c-]([Si](C)(C)C)c1) in P2_1/c, COD 4077884", "rev-vdW-DF2": 181.2, "r²SCAN-D4": 153.1, "r²SCAN+rVV10": 178.0, "PBE0-D4": 153.4}], "agreement": {"margin": 2.0, "all methods": {"on_each_member's_sign": {"agree": 4, "disagree": 0}, "on_each_pair's_order": {"agree": 5, "disagree": 1}}, "r²SCAN-D4 against rev-vdW-DF2": {"on_each_member's_sign": {"agree": 4, "disagree": 0}, "on_each_pair's_order": {"agree": 5, "disagree": 0, "too_close_to_tell": 1}, "mean_difference": -21.7, "mean_absolute_difference_as_percent_of_the_mean_size": 14.0, "mean_absolute_difference_in_changes_between_members_as_percent_of_their_mean_size": 28.2}, "r²SCAN+rVV10 against rev-vdW-DF2": {"on_each_member's_sign": {"agree": 4, "disagree": 0}, "on_each_pair's_order": {"agree": 5, "disagree": 1}, "mean_difference": 1.68, "mean_absolute_difference_as_percent_of_the_mean_size": 2.7, "mean_absolute_difference_in_changes_between_members_as_percent_of_their_mean_size": 23.6}, "PBE0-D4 against rev-vdW-DF2": {"on_each_member's_sign": {"agree": 4, "disagree": 0}, "on_each_pair's_order": {"agree": 6, "disagree": 0}, "mean_difference": -25.6, "mean_absolute_difference_as_percent_of_the_mean_size": 16.4, "mean_absolute_difference_in_changes_between_members_as_percent_of_their_mean_size": 20.9}}}]}